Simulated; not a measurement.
{"formula": "C12H16CaK2N12O16", "space_group": "C2/m", "property": "point defect", "of": {"defect": "K vacancy"}, "method": {"name": "r²SCAN+rVV10 supercell at one k-point, searched from several starting structures in PBEsol, corrected for its size, and set against HSE06's band edges", "program": "VASP 6.6.1, with our DFT code for the band edges and the permittivity, and pydefect 0.10.1 for the correction"}, "notes": ["Charges from +1 to −1 were calculated, in a supercell of 118 atoms whose images lie 10.5 Å apart. There, at one mean-value k-point, away from Γ, VASP relaxed five defect structures with PBEsol, and then, with r²SCAN+rVV10, the best at each charge that the defect held. A relaxation stops, often at its first step in the second functional, once it is predicted to gain under 4 meV more in the first or 8 meV in the second, and that gain is counted. One that runs out of steps may have up to 50 meV left. The size correction (after Kumagai and Oba) uses a static permittivity of 4.0 to 9.0 by axis.", "The remaining notes are on the crystal's structure and ground state.", "The gap in r²SCAN+rVV10 is typically 20 to 30% too narrow, by our tests."], "caution": "Some of these results are doubtful; see the notes after them.", "structure": {"cell": {"a": 10.487, "b": 16.267, "c": 6.841, "beta": 97.97}, "sites": [["K", "4i", 0.3602, 0, 0.2213], ["Ca", "2a", 0, 0, 0], ["C", "4g", 0, 0.3208, 0], ["C", "4h", 0, 0.3141, 0.5], ["C", "8j", 0.1024, 0.1832, 0.5909], ["C", "8j", 0.1032, 0.1901, 0.0906], ["O", "4g", 0, 0.3962, 0], ["O", "4h", 0, 0.3894, 0.5], ["O", "4i", 0.1058, 0, 0.3318], ["O", "4i", 0.1923, 0, 0.8579], ["O", "8j", 0.1997, 0.1476, 0.676], ["O", "8j", 0.1999, 0.1538, 0.1748], ["N", "4g", 0, 0.1489, 0], ["N", "4h", 0, 0.1414, 0.5], ["N", "8j", 0.1009, 0.2681, 0.59], ["N", "8j", 0.1005, 0.2751, 0.0911], ["H", "8j", 0.0753, 0.0482, 0.398], ["H", "8j", 0.1787, 0.2986, 0.6681], ["H", "8j", 0.1776, 0.306, 0.1687], ["H", "8j", 0.2018, 0.0487, 0.7766]], "relaxed_in": "r²SCAN+rVV10", "starting_structure": "a measured one from the Crystallography Open Database"}, "values": {"stable_charges": null, "transition_levels": null, "formation_energy_with_fermi_level_at_valence_band_top_eV": null, "formation_energy_with_fermi_level_in_mid_gap_eV": null}, "ground_state": {"method": "r²SCAN+rVV10", "program": "our DFT code", "energy_above_hull_meV_per_atom": 6, "magnetic_order": "none"}, "notes_on_the_results": {"notes": ["The band edges are HSE06's, by our DFT code, 6.2 eV apart. Aligned by the mean electrostatic potential, HSE06's valence-band top lies 0.70 eV below r²SCAN+rVV10's, and its conduction-band bottom 0.47 eV above r²SCAN+rVV10's, whose gap is 5.03 eV with the supercell's settings. Unless it is said below, a deep level stays put while those edges move, so its depth changes by that edge's shift.", "The defect's levels aren't settled, since at a charge of +1 a run didn't finish or didn't settle.", "The study goes on without counting those runs of the defect, so none of the numbers below is settled. That leaves no calculated state at a charge of +1, though one there may be stable. It may lie far lower, so any formation energy below may be far too high, and any charge beyond those that were calculated is a guess. As the Fermi level rises through the gap, the defect's charge goes from 0 to −1. (0/−1) lies 1.94 eV above the valence-band top and 4.27 eV below the conduction-band bottom: its hole traps itself on a pair of O that were 3.08 Å apart. That comes from the closed shell's own orbital, counted from the band edge, which avoids the self-interaction that spreads such a carrier. This level moves with that edge, so HSE06's shift is no part of its depth.", "At a charge of −1, its 8 nearest O (at first 2.81 to 3.01 Å away) move by up to 0.3 Å outwards, and its 4 nearest H (at first 3.35 to 3.40 Å away) move about 0.05 Å outwards. At a charge of 0 the defect has the trapped hole. It is shared by two O, which close from 3.08 to 2.18 Å and hold 57% and 40% of its orbital.", "Formation energy, not settled: 1.75 eV with the Fermi level in mid-gap (2.91 eV at the valence-band top and −1.35 eV at the conduction-band bottom), with a chemical potential, counted from the element at 0 K, of −2.70 eV for K, in equilibrium with elemental C, solid C₃H₃O₃N₃ from the Materials Project, solid NH₄CH₂O₂N from the Materials Project, solid KC₃H₂O₃N₃·H₂O and solid K₂C₃O₃N₃H. By these energies the crystal can't form from H₂, N₂ and O₂ at 1000 K and 1 bar (−0.71 eV for H, −1.03 eV for N and −1.10 eV for O), so, of the growths that its competing phases allow, the one that needs the least of those gases is taken, whether or not it is the best. Where the energy is below zero, the defect would form until it had moved the Fermi level. These energies put the crystal 4 meV per atom above its competing phases of other formulas, which is within the functional's error, so it is taken as level with them, which narrows the chemical potentials' range or fixes them.", "At a charge of 0 the defect can capture an electron from the conduction-band bottom, which frees 4.27 eV. Its luminescence isn't settled, since its levels aren't, so these numbers are only for information. The atoms then move, by 5.0 amu^½ Å in mass-weighted distance, and give 2.17 eV to phonons, so the emission peaks at 2.09 eV. Of that relaxation, 0.37 eV is the correction for the cell's size, mostly for the ions' polarisation beyond it. The motion and its forces are only those within the cell. By the forces that set off that motion, the phonons' mean energy is 142 meV, and so the Huang–Rhys factor is 15. That makes the band 1.31 eV wide at half its height in the cold, and 1.31 eV at 300 K. The two states' parabolas cross 0.50 eV up, which is the classical barrier to capture without light. Any error in HSE06's gap passes into these energies.", "At a charge of +1 at least one starting structure didn't settle, or rearranged the whole cell, and is left out.", "These further numbers aren't settled. A state at a charge of 0 isn't counted, since some of the charge is in a band. If it is counted, then by r²SCAN+rVV10's own states, at 0 and −1, without the trapped one, (0/−1) lies 0.27 eV above the valence-band top. A carrier in a wide orbital is counted from its band edge there, and moves with it from r²SCAN to HSE06. The energy of so spread a hole depends on the cell. At its one k-point, the perfect crystal's highest filled level lies 0.01 eV below the valence-band top."], "on_the_method": {"known_error": "This sort of defect wasn't checked systematically, but donors' levels deeper than 0.1 eV were 0.4 eV from measured ones on average, and anion vacancies' 0.6 eV; formation energies were 0.5 eV off for Schottky and Frenkel pairs, nearly all in halides, and a like calculation of neutral oxygen vacancies was 0.8 eV off."}}, "run_times": {"this_property": ["Our DFT code, r²SCAN single point, 2 runs (59 atoms): 14 s (24 k-points) and 21 s (80 k-points) on 16 vCPUs (AMD EPYC).", "Our DFT code, r²SCAN single point with band energies, 3 runs (59 atoms): from 17 s (24 k-points, bands at 32 k-points) to 23 s (36 k-points, bands at 4 k-points) on 16 vCPUs, summing to 62 s.", "Our DFT code, HSE06 single point with band energies (59 atoms, 12 k-points, bands at 3 k-points): 5.1 min on 16 vCPUs (Intel Xeon).", "Our DFT code, r²SCAN DFPT Γ-point phonons, permittivity and Born charges with their ground state (59 atoms, 24 k-points, further k-points of its own for the field's response): 4.2 min on 16 vCPUs (Intel Xeon).", "pydefect, finite-size charge corrections, 9 runs: 2 to 7 s each on 4 vCPUs, summing to 37 s.", "Its runs, timed or not, include those on the perfect crystal, and any on an element, but not those behind its hull of competing phases."]}}